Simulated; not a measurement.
{"formula": "MgZrPd2Cu2Al2", "space_group": "P-4m2", "property": "plasma frequency and Fermi velocity", "method": {"name": "r²SCAN", "program": "The DFT code and BoltzTraP2 26.3.1", "known_error": "In our tests on 28 metals, its plasma frequencies missed the measured ones by 13% in the median and were mostly too high, most of all in the magnets Fe and FeSn, at 1.7 and 2.6 times the measured."}, "notes": ["BoltzTraP2 interpolated the bands from 168 irreducible k-points. The sums over the Fermi surface are at 300 K, without spin–orbit coupling. The plasma frequency is Drude's, unscreened. All electrons are taken to have one mean free path λ, which isn't calculated. Correlations that make electrons heavier are left out."], "structure": {"cell": {"a": 4.441, "c": 6.19}, "sites": [["Mg", "1a", 0, 0, 0], ["Zr", "1c", 0.5, 0.5, 0.5], ["Pd", "2g", 0, 0.5, 0.2512], ["Cu", "2g", 0, 0.5, 0.7601], ["Al", "1b", 0.5, 0.5, 0], ["Al", "1d", 0, 0, 0.5]], "relaxed_in": "r²SCAN", "starting_structure": "a calculated one from the Open Quantum Materials Database"}, "values": {"plasma_frequency_eV": 4.48, "rms_fermi_velocity_1e5_m_per_s": 5.26, "resistivity_times_mean_free_path_1e-16_ohm_m2": 14.1, "lowest_plasma_frequency_eV": 4.37, "highest_plasma_frequency_eV": 4.53, "resistivity_times_mean_free_path_along_best_axis_1e-16_ohm_m2": 13.9, "resistivity_times_mean_free_path_along_worst_axis_1e-16_ohm_m2": 14.2}, "ground_state": {"method": "r²SCAN", "program": "dft", "energy_above_hull_meV_per_atom": 99, "magnetic_order": "none"}, "notes_on_the_results": {"notes": ["The plasma frequency is 4.53 eV in the ab plane and 4.37 along c, with a root mean square of 4.48. On their own k-mesh, these sums have 0.42 states per eV and atom at the Fermi level.", "The resistivity times λ is 14.2 × 10⁻¹⁶ Ω m² in the ab plane and 13.9 along c, with a harmonic mean of 14.1."]}, "run_times": {"this_property": ["r²SCAN single point with band energies, 2 runs (8 atoms, 392 k-points): 22 s (bands at 72 k-points) and 24 s (bands at 168 k-points) on 4 vCPUs (Intel Xeon).", "r²SCAN single point with band energies (8 atoms, 392 k-points, bands at 320 k-points): 13 s on 16 vCPUs (AMD EPYC).", "BoltzTraP2, band interpolation and Boltzmann transport, 2 runs (8 atoms, 6 bands): 8 s (72 irreducible k-points) and 9 s (168 irreducible k-points) on 4 vCPUs (AMD EPYC).", "Together these used 7.7 vCPU-minutes."]}}